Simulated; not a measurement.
{"formula": "K2CuHCl6", "space_group": "P2_1/c", "property": "effective masses", "method": {"name": "r²SCAN+rVV10 without spin–orbit coupling or phonons, as the bare bands' conductivity masses, averaged over each edge's carriers at 300 K", "program": "The DFT code and BoltzTraP2 26.3.1"}, "notes": ["A carrier's mass is the harmonic mean over directions.", "The distance to the next band is the least at one k-point, among the states within 0.1 eV of the edge.", "A density-of-states mass gives the effective density of states at 300 K, and can lie under the conductivity mass where a band isn't parabolic.", "Spin–orbit coupling splits a degenerate valence top, and can make the holes' density-of-states mass lighter.", "Coordinates of k are in the reciprocal axes of the conventional cell."], "caution": "Some of these results are doubtful; see the notes after them.", "values": {"electron_mass_mₑ": 1.9, "electron_masses_by_direction_mₑ": {"at 13° from the normal to the ab plane": 1.3, "at 13° from a": 2.2, "along b": 2.6}, "electron_density_of_states_mass_mₑ": 1.6, "effective_density_of_conduction_states_at_300_K_per_cm3": 5.2e+19, "conduction_bottom_at": "Γ", "distance_to_the_next_conduction_band_eV": 0.24, "hole_mass_mₑ": 7.6, "hole_masses_by_direction_mₑ": {"at 11° from the normal to the ab plane": 3.4, "along b": 13, "at 11° from a": 39}, "hole_density_of_states_mass_mₑ": 10, "effective_density_of_valence_states_at_300_K_per_cm3": 8.2e+20, "valence_top_at": "zone-boundary point k = (0.5, 0, −0.5)", "distance_to_the_next_valence_band_eV": 0.0}, "structure": {"cell": {"a": 7.643, "b": 6.255, "c": 11.363, "beta": 116.61}, "sites": [["K", "4e", 0.2637, -0.0132, 0.7656], ["Cu", "2a", 0, 0, 0], ["H", "2d", 0.5, 0, 0.5], ["Cl", "4e", 0.1431, 0.4899, 0.7129], ["Cl", "4e", 0.158, 0.2193, 0.4939], ["Cl", "4e", 0.4021, 0.6995, 0.0312]], "relaxed_in": "r²SCAN+rVV10", "starting_structure": "a calculated one from the Alexandria database"}, "ground_state": {"method": "r²SCAN+rVV10", "program": "dft", "energy_above_hull_meV_per_atom": 28, "magnetic_order": "none"}, "notes_on_the_results": {"notes": ["Two bands meet at the valence top, to within 5 meV.", "The gap of these bands, 1.07 eV, is well under HSE06's with spin–orbit coupling, 1.96, but HSE06 can overstate the gaps of such compounds, so either may be the nearer.", "The remaining notes are on the crystal's structure and ground state.", "At its size, the gap in r²SCAN+rVV10 is typically 20 to 40% too narrow, by our tests, and can be under half the real one."], "on_the_method": {"known_error": "We have no test on bands as narrow as its holes', whose masses depend strongly on the functional, and whose real carriers often hop as small polarons."}}, "run_times": {"this_property": ["r²SCAN+rVV10 single point with band energies, 5 runs (20 atoms, 24 k-points): from 10 s (bands at 39 k-points) to 56 s (bands at 200 k-points) on 16 vCPUs, summing to 2.9 min.", "r²SCAN+rVV10 single point with band energies (20 atoms, 24 k-points, bands at 1 k-point): 22 s on 4 vCPUs (Intel Xeon).", "BoltzTraP2, band interpolation and Boltzmann transport (20 atoms, 10 bands, 466 irreducible k-points): 4 s on 4 vCPUs (AMD EPYC).", "Together these used 48 vCPU-minutes."]}}